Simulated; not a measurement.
{"formula": "Cs5BaBr6", "space_group": "C2/m", "property": "relaxed structure and formation energy", "method": {"name": "r²SCAN+rVV10", "program": "dft"}, "notes": ["A learned potential took the relaxation's first steps, and DFT finished it. No distortion of lower symmetry was looked for, except any that an order of spins or orbitals brings, so the crystal may be unstable against one.", "The hull is built from a list of measured and predicted phases of these elements, in the same method. Most of those were relaxed by a learned potential and then loosely by DFT, which in a few left the potential's cell as it was.", "The states at the Fermi level are averaged over about 0.1 eV.", "A label such as Cs1 counts that element's sites, in the structure's order.", "The formation energy is relative to bcc Cs, bcc Ba and solid Br₂.", "Our list of phases has no other structure of this formula, so none was compared."], "values": {"formation_energy_eV_per_atom": -1.957, "energy_above_hull_meV_per_atom": 80, "cohesive_energy_eV_per_atom": 3.21, "band_gap_eV": 0.0, "states_at_fermi_level_per_eV_per_atom": 0.36, "unenhanced_sommerfeld_coefficient_mJ_per_K2_per_mol_of_atoms": 0.85, "density_g_per_cm3": 3.92, "volume_Å3_per_atom": 45.25, "magnetic_order": "none", "dimensions_of_bonding": 3, "is_polar": false, "nearest_neighbours_Å": {"Ba–Br": 3.27, "Cs–Br": 3.58}, "neighbours": {"Cs1": "6 Br (4 at 3.58 and 2 at 3.84 Å) [CsBr₆ octahedron, angles 80 to 100°]", "Cs2": "6 Br (2 at 3.58, 2 at 3.61 and 2 at 3.75 Å) [CsBr₆ octahedron, angles 80 to 96°]", "Cs3": "6 Br (2 at 3.58, 2 at 3.60 and 2 at 3.61 Å) [CsBr₆ octahedron, angles 80 to 95°]", "Ba": "6 Br (4 at 3.27 and 2 at 3.29 Å) [BaBr₆ octahedron]", "Br1": "1 Ba at 3.29 Å and 5 Cs (4 at 3.61 and 1 at 3.84 Å)", "Br2": "1 Ba at 3.27 Å and 5 Cs (3 at 3.58, 1 at 3.60 and 1 at 3.75 Å)"}, "lowest_mixture_of_other_formulas": [{"formula": "CsBr", "space_group": "Pm-3m", "share_of_atoms": 0.792, "formation_energy_eV_per_atom": -2.06, "structure_is_from": "the Materials Project"}, {"formula": "CsBa2Br5", "space_group": "P2_1/c", "share_of_atoms": 0.167, "formation_energy_eV_per_atom": -2.438, "structure_is_from": "the Materials Project"}, {"formula": "Ba", "share_of_atoms": 0.042}], "energy_above_that_mixture_meV_per_atom": 80}, "structure": {"cell": {"a": 8.768, "b": 15.069, "c": 8.713, "beta": 109.37}, "sites": [["Cs", "2a", 0, 0, 0], ["Cs", "4g", 0, 0.3235, 0], ["Cs", "4h", 0, 0.1636, 0.5], ["Ba", "2d", 0, 0.5, 0.5], ["Br", "4i", 0.2783, 0, 0.74], ["Br", "8j", 0.2288, 0.3468, 0.7296]], "relaxed_in": "r²SCAN+rVV10", "before_relaxation": {"source": "a guess, made by putting other elements into another crystal's structure, and relaxing or resizing it with learned potentials", "space_group": "C2/m", "cell": {"a": 8.865, "b": 15.233, "c": 8.844, "beta": 109.24}, "sites": [["Cs", "2a", 0, 0, 0], ["Cs", "4g", 0, 0.3258, 0], ["Cs", "4h", 0, 0.1648, 0.5], ["Ba", "2d", 0, 0.5, 0.5], ["Br", "4i", 0.2794, 0, 0.7367], ["Br", "8j", 0.2266, 0.3479, 0.7274]]}}, "notes_on_the_results": {"notes": ["The relaxed crystal is itself among the listed phases, one built by analogy with a form of Cs₅BaI₆.", "No moments survive from a start with parallel spins.", "Its Fermi level lies about 0.6 eV above a gap of about 4.8 eV, with 1 electron between them for every 12 atoms."], "on_the_method": {"known_error": "On compounds with a large volume per atom in our tests, it missed measured formation enthalpies by 0.06 eV per atom and volumes by 1.7% on average. Its competing phases and elements may have used any of our builds. Put on one zero, their energies agreed within 0.13 meV per atom in nine of ten, but about one magnetic run in fifty ended in another state."}}, "run_times": {"relaxation_and_ground_state": ["The learned potential PET-MAD, first guess at the structure, which DFT may not use (12 atoms): 10 s on 4 vCPUs (Intel Xeon).", "r²SCAN+rVV10 single point, 2 runs (12 atoms, spin-polarised): 8 s (36 k-points, light settings) and 15 s (3×3×3 k-mesh) on 16 vCPUs (Intel Xeon).", "r²SCAN+rVV10 single point (12 atoms, 36 k-points, light settings): 14 s on 4 vCPUs (Intel Xeon).", "r²SCAN+rVV10 relaxation, 2 runs (12 atoms): 18 s (192 k-points, 2 steps) and 28 s (84 k-points, 5 steps) on 16 vCPUs.", "r²SCAN+rVV10 single point with band energies (12 atoms, 100 k-points, bands at 150 k-points): 20 s on 16 vCPUs (Intel Xeon).", "Together these used 25 vCPU-minutes."]}}